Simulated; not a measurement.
{"formula": "CsCuScF6", "space_group": "Imma", "property": "magnetic ground state among collinear orders", "method": {"name": "r²SCAN+U (U = 3 eV on Cu)", "program": "dft", "known_error": "It can choose the wrong order, or give one to a crystal that really has none, and on three antiferromagnets of divalent Cu in our tests, r²SCAN with a U made the strongest coupling 1.3 to 1.9 times the measured one. Its competing phases and elements may have used any of our builds. Put on one zero, their energies agreed within 0.13 meV per atom in nine of ten, but about one magnetic run in fifty ended in another state."}, "notes": ["The moments are spins alone, and a site's is that within a sphere whose radius is about 0.4 of its atom's shortest bond.", "In our tests on five chlorides and bromides, the gap in r²SCAN with a U was up to 1.5 eV too narrow. We have tested no fluoride, whose gap may be several eV too narrow."], "caution": "Some of these results are doubtful; see the notes after them.", "values": {"magnetic_order": "antiferromagnetic", "kind_of_order_is_decided_in_this_method": true, "net_moment_μB_per_formula_unit": 0.0, "site_moments_μB": {"Cu": [0.82, -0.82]}, "list_of_orders": [{"order": "the ground state's order (spins opposed in all of the Cu–Cu pairs at 3.58 Å and all at 6.64 Å)", "energy_meV_per_magnetic_atom": -21}, {"order": "spins opposed in all of the Cu–Cu pairs at 3.58 Å and half at 6.64 Å", "energy_meV_per_magnetic_atom": -21}, {"order": "spins opposed in all of the Cu–Cu pairs at 3.58 Å and none at 6.64 Å", "energy_meV_per_magnetic_atom": -21}, {"order": "spins opposed in half of the Cu–Cu pairs at 3.58 Å and half at 6.64 Å", "energy_meV_per_magnetic_atom": -10.6}, {"order": "parallel spins", "energy_meV_per_magnetic_atom": 0}]}, "structure": {"cell": {"a": 7.162, "b": 7.696, "c": 10.827}, "sites": [["Cs", "4e", 0, 0.25, 0.6004], ["Cu", "4c", 0.25, 0.25, 0.25], ["Sc", "4a", 0, 0, 0], ["F", "4e", 0, 0.25, 0.3063], ["F", "4e", 0, 0.25, 0.935], ["F", "16j", 0.2022, 0.0556, 0.1204]], "relaxed_in": "r²SCAN+U (U = 3 eV on Cu)", "starting_structure": "a calculated one from the Materials Project"}, "ground_state": {"method": "r²SCAN+U", "program": "dft", "energy_above_hull_meV_per_atom": 0}, "notes_on_the_results": {"notes": ["By their coarse meshes of k-points, the list's energies can be several meV off.", "Spins are opposed in all of the Cu–Cu pairs at 3.58 Å. The spins form alternating (101) layers, 3.0 Å apart. The pairs that F bridges at over 140° are Cu–F–Cu at 3.58 Å (142°), all opposed.", "This is the lowest state found from eight collinear starts. The list's distances and energies, per Cu, are from rougher runs with fewer k-points, on the structure relaxed from parallel spins. With the full k-points, and relaxed only where that promised a gain, this state lies 21 meV per Cu below parallel spins. Relaxing this order promised next to no gain, so its structure is the one to which the parallel start relaxed. The list leaves out further states, from 0.0 up.", "The electrons with a U may settle in several states, and this is the lowest that a search found in this cell."]}}